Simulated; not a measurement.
{"formula": "Hf4Ir3Zn", "space_group": "I4/mmm", "property": "electric field gradients and quadrupole couplings", "method": {"name": "r²SCAN", "program": "dft", "known_error": "These runs use's own PAW data, which differ from the ground state's."}, "notes": ["The gradients are for atoms at rest. Vzz is the tensor's principal value of largest size. A coupling is the size of eQVzz/h, for the isotope's tabulated quadrupole moment Q (Stone, IAEA, INDC(NDS)-0833, 2021). A site's number counts its element's sites in the structure's order.", "Spin–orbit coupling is left out, which can move the gradients at and beside Hf and Ir. In our tests it moved some heavy elements' by next to nothing, and Bi's in Bi₂Se₃ by over half."], "caution": "Some of these results are doubtful; see the notes after them.", "values": {"sites": {"Hf": {"Vzz_1e21_V_per_m2": -11.8, "asymmetry": 0.05, "isotope": "177Hf", "quadrupole_coupling_size_MHz": 958, "highest_NQR_line_MHz": 205}, "Ir1": {"Vzz_1e21_V_per_m2": 17.5, "asymmetry": 0.0, "Vzz_axis": "along c", "isotope": "191Ir", "quadrupole_coupling_size_MHz": 346, "highest_NQR_line_MHz": 173}, "Ir2": {"Vzz_1e21_V_per_m2": -14.4, "asymmetry": 0.0, "Vzz_axis": "along c (towards a neighbouring Zn)", "isotope": "191Ir", "quadrupole_coupling_size_MHz": 283, "highest_NQR_line_MHz": 142}, "Zn": {"Vzz_1e21_V_per_m2": -2.39, "asymmetry": 0.0, "isotope": "67Zn", "quadrupole_coupling_size_MHz": 7.06, "highest_NQR_line_MHz": 2.12}}}, "structure": {"cell": {"a": 4.639, "c": 13.271}, "sites": [["Hf", "8g", 0, 0.5, 0.1252], ["Ir", "2a", 0, 0, 0], ["Ir", "4e", 0, 0, 0.2748], ["Zn", "2b", 0, 0, 0.5]], "relaxed_in": "r²SCAN", "starting_structure": "a calculated one from the Alexandria database"}, "ground_state": {"method": "r²SCAN", "program": "dft", "energy_above_hull_meV_per_atom": 64, "magnetic_order": "none"}, "notes_on_the_results": {"notes": ["By Löwdin's projections in the DFT code, Ir1's d orbitals hold 8.01 electrons, and dxy + dx²−y² − (dxz + dyz)/2 − dz² is −0.06, with z along the axis of Vzz; Ir2's d orbitals hold 8.00 electrons, and dxy + dx²−y² − (dxz + dyz)/2 − dz² is −0.06, with z along the axis of Vzz. These counts move charge from anions to cations, so they compare only between sites with like neighbours, and to about 0.03 electron. A positive imbalance makes Vzz more positive, but uneven p orbitals, which aren't counted, often outweigh it.", "The gradient at Ir1 and Ir2 is less sure than the known error says.", "At Hf and Zn, a coarser mesh of k-points may change the gradient by up to a quarter, or by 0.04 × 10²¹ V/m² where it is small."]}, "run_times": {"this_property": ["r²SCAN single point with electric field gradients (8 atoms, 3,087 k-points): 94 s on 4 vCPUs (Intel Xeon).", "r²SCAN single point with electric field gradients on a coarser k-mesh as a check (8 atoms, 1,600 k-points): 62 s on 4 vCPUs (Intel Xeon).", "r²SCAN single point (8 atoms, 800 k-points): 31 s on 4 vCPUs (Intel Xeon).", "Together these used 12 vCPU-minutes."]}}